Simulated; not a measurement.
{"material": "Pm-3n Nb₃Ge(111) on P6₃/mmc Ru(0001)", "family": "joints between two conductors", "design": {"substrate": "Ru", "film": "Nb3Ge", "fit": 1}, "method": "One abrupt interface between two stoichiometric slabs in vacuum, at 0 K, with the film strained to the substrate. Indices are on the axes of each space group's standard setting. Each crystal was relaxed beforehand in r²SCAN+rVV10 in VASP. The learned potential PET-MAD ranked its faces and endings, and with D3 chose the arrangement, and but for magnetic metals and some other magnets set the film's thinning and inner displacements and each slab's far face, which DFT holds as they are. r²SCAN+rVV10 in our DFT code (PAW, 480 eV, dipole correction) relaxed up to 6 Å on each side of the interface, and the same atoms of each slab alone, for up to three pairs of endings. The values are those of the pair with the highest work of separation less the cost of its two cuts, which is the potential's less what the bare slabs gain in DFT.", "check_against_measurements": {"summary": "The works were compared with published values for 30 pairs. The 6 pairs of solid elements, whose values rest on estimated surface energies, were 0.27 J/m² off (root mean square), but the 24 of a metal on a carbide, nitride or boride, mostly measured as liquid drops and then raised by 28% (the median by which the solid metals' calculated surface energies exceed their liquids' measured surface tensions), were 1.3 J/m² too high on average, and their differences hardly beat predicting none (1.15 against 1.26 J/m²). The work functions of 41 faces, nearly all of elements, were 0.31 eV off, and 0.11 eV too low on average. Works between other compounds, and the distance, are unchecked. About a fifth of the library was added after this comparison: most of its magnets, ordered alloys and semimetals, every crystal of over 24 atoms, and those with Pr, Nd or a noble gas.", "properties": {"work of separation": {"bar": "missed, with an error in a change of 1.18 J/m², against a bar of 0.45 and 1.44 for predicting no change", "least_change_taken_as_resolved": "1.45 J/m²"}, "contact potential": {"bar": "missed, with an error in a change of 0.41 eV, against a bar of 0.30 and 0.82 for predicting no change", "least_change_taken_as_resolved": "0.45 eV"}}}, "warnings": ["Nothing tests how far the two crystals would react in time, or whether this interface could be grown. Other faces, endings or oxygen contents can give very different values."], "substrate": {"formula": "Ru", "space_group": "P6_3/mmc", "lattice_lengths_A": [2.699, 2.699, 4.267], "face": "(0001)", "cells_in_the_ending": 1, "outer_planes_before_relaxing": "Ru, Ru at 2.1 Å", "bare_work_function_eV": 5.14}, "film": {"formula": "Nb3Ge", "space_group": "Pm-3n", "lattice_lengths_A": [5.134, 5.134, 5.134], "face": "(111)", "cells_in_the_ending": 1, "outer_planes_before_relaxing": "Nb₃, Ge at 0.7 Å, Nb₃ at 1.5 Å, Ge at 2.2 Å", "on_the_relaxed_bare_face": "each element's outermost atom lies at a depth of 0.0 Å for Nb and 0.7 Å for Ge", "note": "The lattice lengths are the unstrained crystal's, and the bare levels the strained film's.", "bare_work_function_eV": 3.66}, "fit": "1 cell of Nb₃Ge(111) on 7 of Ru(0001), with [1-10] along [5-4-10], in 44.2 Å² and 74 atoms; the film is strained by −1.6% and −1.6% in the plane and +1.4% along its normal", "values": {"work_of_separation_J_per_m2": 4.36, "shortest_distance_across_A": 2.47, "contact_potential_eV": -1.48}, "standard_errors": {"contact_potential_eV": 0.13, "shortest_distance_across_A": 0.02}, "definitions": {"work_of_separation_J_per_m2": "The energy to part the interface into two relaxed slabs, with the film still strained.", "shortest_distance_across_A": "The shortest distance between an atom of the substrate and one of the film.", "contact_potential_eV": "The film's work function less the substrate's, on the bare faces that join.", "standard_errors": "Rough allowances for tied endings, a field in a slab, charge in r²SCAN's bands or a semimetal's gap on the k-mesh. They aren't statistical, and leave out the method's own error."}, "search": ["the learned potential PET-MAD, with D3's dispersion, relaxed 64 placings of 2 pairs of endings, and has a work of separation of 4.71 J/m² for this one", "Ru ends, before relaxing and in one cell of its face, in Ru, Ru at 2.1 Å", "Nb₃Ge ends, before relaxing and in one cell of its face, in Nb₃, Ge at 0.7 Å, Nb₃ at 1.5 Å, Ge at 2.2 Å"], "other_endings": ["in the same DFT with Nb₃Ge ending in Ge, Nb₃ at 0.7 Å, Ge at 1.5 Å, Nb₃ at 2.2 Å, which ranks 0.01 J/m² behind: contact potential −1.22 eV and work of separation 4.37 J/m², with a bare work function of 3.93 eV for Nb₃Ge and Ge–Ru nearest across (its joined cell's furthest atom, of Ge, moved 0.35 Å)", "another pair of endings ties with the first, in this ranking or in the potential's alone, so its values could have come first"], "bonding": "shortest distance across 2.47 Å (Nb–Ru, the film's atom first); contacts within 1.17 times their covalent radii and 0.7 Å of both atoms' shortest: Nb–Ru 20.4 per nm² at 2.47–2.68 Å", "structure": {"cell_A": [[-1.35, 7.013, 0.0], [-5.398, -4.675, 0.0], [0.0, 0.0, 38.4]], "symbols": "Ru Ru Ru Ru Ru Ru Ru Ru Ru Ru Ru Ru Ru Ru Ru Ru Ru Ru Ru Ru Ru Ru Ru Ru Ru Ru Ru Ru Ru Ru Ru Ru Ru Ru Ru Ru Ru Ru Ru Ru Ru Ru Ge Nb Nb Nb Ge Nb Nb Nb Ge Nb Nb Nb Ge Nb Nb Nb Ge Nb Nb Nb Ge Nb Nb Nb Ge Nb Nb Nb Ge Nb Nb Nb", "substrate_atoms": 42, "positions_from_the_learned_potential_A": [[-4.05, -0.78, 7.5], [-2.7, -1.56, 9.55], [-4.05, -0.78, 11.7], [-2.7, -1.57, 13.82], [-4.06, -0.79, 15.9], [-2.71, -1.48, 18.01], [-5.4, 1.56, 7.5], [-4.05, 0.78, 9.55], [-5.4, 1.56, 11.7], [-4.05, 0.79, 13.82], [-5.42, 1.53, 15.98], [-3.99, 0.74, 18.01], [-2.7, 1.56, 7.5], [-1.35, 0.78, 9.55], [-2.7, 1.56, 11.7], [-1.34, 0.78, 13.82], [-2.7, 1.57, 15.91], [-1.42, 0.73, 18.02], [-4.05, 3.89, 7.5], [-2.7, 3.12, 9.55], [-4.05, 3.89, 11.7], [-2.7, 3.12, 13.82], [-4.02, 3.9, 15.98], [-2.61, 3.02, 18.11], [-5.4, -3.12, 7.5], [-5.4, 3.12, 9.55], [-5.4, -3.12, 11.7], [-5.4, 3.12, 13.85], [-5.42, -3.1, 15.98], [-5.4, 3.12, 18.06], [-1.35, 3.89, 7.5], [-5.4, -1.56, 9.55], [-1.35, 3.89, 11.7], [-5.41, -1.56, 13.82], [-1.35, 3.9, 15.97], [-5.37, -1.44, 18.1], [-1.35, -0.78, 7.5], [-1.35, 5.45, 9.55], [-1.35, -0.78, 11.7], [-1.34, 5.45, 13.82], [-1.34, -0.79, 15.91], [-1.48, 5.42, 18.13], [-5.41, 3.14, 30.9], [-1.06, -0.71, 30.31], [-4.16, -1.04, 30.31], [-2.89, 1.8, 30.31], [-1.35, 3.92, 29.43], [-0.38, 1.33, 28.9], [-4.07, 4.36, 28.9], [-5.0, 1.37, 28.9], [-2.7, 0.02, 28.09], [-5.04, -1.36, 27.38], [-2.73, 2.74, 27.38], [-1.68, 5.69, 27.38], [-5.4, 3.13, 26.63], [-4.38, 0.61, 25.87], [-1.34, 1.17, 25.88], [-2.38, -1.74, 25.88], [-1.35, 3.91, 25.14], [-3.71, 2.54, 24.37], [-1.36, 6.64, 24.38], [-4.38, -2.12, 24.36], [-2.7, 0.02, 23.64], [-3.04, 4.54, 22.92], [-5.35, 0.38, 22.92], [-1.05, 2.13, 22.92], [-5.4, 3.13, 22.22], [-1.07, -0.55, 21.26], [-4.0, -1.11, 21.28], [-3.03, 1.71, 21.29], [-1.35, 3.91, 20.9], [-5.63, -3.06, 20.02], [-3.89, 4.09, 20.01], [-5.32, 1.35, 20.03]], "relaxed_positions_A": [[-4.05, -0.78, 7.5], [-2.7, -1.56, 9.55], [-4.05, -0.78, 11.7], [-2.71, -1.56, 13.84], [-4.06, -0.79, 15.93], [-2.71, -1.47, 18.04], [-5.4, 1.56, 7.5], [-4.05, 0.78, 9.55], [-5.4, 1.56, 11.7], [-4.06, 0.79, 13.84], [-5.41, 1.54, 15.98], [-3.98, 0.74, 18.04], [-2.7, 1.56, 7.5], [-1.35, 0.78, 9.55], [-2.7, 1.56, 11.7], [-1.35, 0.78, 13.84], [-2.7, 1.57, 15.93], [-1.42, 0.74, 18.05], [-4.05, 3.89, 7.5], [-2.7, 3.12, 9.55], [-4.05, 3.89, 11.7], [-2.7, 3.12, 13.84], [-4.03, 3.9, 15.98], [-2.61, 3.02, 18.12], [-5.4, -3.12, 7.5], [-5.4, 3.12, 9.55], [-5.4, -3.12, 11.7], [-5.4, 3.12, 13.85], [-5.41, -3.1, 15.98], [-5.4, 3.12, 18.03], [-1.35, 3.89, 7.5], [-5.4, -1.56, 9.55], [-1.35, 3.89, 11.7], [-5.41, -1.56, 13.84], [-1.35, 3.9, 15.99], [-5.37, -1.44, 18.11], [-1.35, -0.78, 7.5], [-1.35, 5.45, 9.55], [-1.35, -0.78, 11.7], [-1.35, 5.45, 13.84], [-1.33, -0.79, 15.93], [-1.48, 5.42, 18.13], [-5.4, 3.13, 30.96], [-1.05, -0.71, 30.37], [-4.15, -1.04, 30.37], [-2.88, 1.8, 30.37], [-1.35, 3.91, 29.49], [-0.38, 1.33, 28.96], [-4.07, 4.36, 28.96], [-4.99, 1.37, 28.96], [-2.69, 0.01, 28.15], [-5.03, -1.37, 27.43], [-2.72, 2.73, 27.44], [-1.68, 5.69, 27.43], [-5.39, 3.13, 26.69], [-4.38, 0.61, 25.93], [-1.34, 1.17, 25.93], [-2.37, -1.74, 25.93], [-1.34, 3.91, 25.2], [-3.68, 2.54, 24.4], [-1.36, 6.62, 24.41], [-4.39, -2.1, 24.4], [-2.69, 0.01, 23.69], [-3.03, 4.55, 22.96], [-5.35, 0.38, 22.96], [-1.05, 2.12, 22.96], [-5.4, 3.13, 22.24], [-1.06, -0.54, 21.28], [-3.99, -1.13, 21.3], [-3.04, 1.71, 21.31], [-1.35, 3.91, 20.9], [-5.63, -3.06, 20.03], [-3.89, 4.08, 20.03], [-5.32, 1.35, 20.03]], "largest_force_eV_per_A": 0.071}, "run_times": ["structure search with the learned potential PET-MAD and D3 (74 atoms): 234 s on 16 vCPUs (AMD EPYC).", "r²SCAN+rVV10 relaxation of a slab in our DFT code, 5 runs (32 to 74 atoms): 67 to 326 s each on 16 vCPUs (AMD EPYC).", "r²SCAN+rVV10 single point of a slab in our DFT code, 5 runs (32 to 74 atoms): 32 to 207 s each on 16 vCPUs (AMD EPYC)."]}